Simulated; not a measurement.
{"formula": "MgPtAu2O4", "space_group": "P2/m", "property": "elastic stiffness", "method": {"name": "r²SCAN, from the stresses under strains of about 1% with the atoms relaxed, at 0 K", "program": "dft", "known_error": "In our tests of r²SCAN on semiconductors and insulators without moments, the bulk modulus was typically 6% from the measured one (167 crystals), and the shear modulus 4%, mostly too high (57)."}, "notes": ["The constants are the independent ones, in Voigt's notation, with x along a and y in the plane of a and b.", "The first three moduli are a polycrystal's, as Hill's means of Reuss's and Voigt's bounds, and they give the sound speeds and the Debye temperature. The hydrostatic bulk modulus is a single crystal's, in the limit of zero pressure. The minimum conductivity is Cahill's estimate of what vibrations alone would carry in the same solid fully disordered, at high temperature, and isn't the crystal's.", "An elastically stable crystal can still have unstable vibrations.", "The values leave out spin–orbit coupling."], "caution": "The crystal's structure or ground state is in some doubt; see the notes after the results.", "structure": {"cell": {"a": 5.358, "b": 3.121, "c": 6.373, "beta": 106.46}, "sites": [["Mg", "1a", 0, 0, 0], ["Pt", "1e", 0.5, 0.5, 0], ["Au", "1f", 0, 0.5, 0.5], ["Au", "1g", 0.5, 0, 0.5], ["O", "2m", 0.3981, 0, 0.1625], ["O", "2n", 0.115, 0.5, 0.8354]], "relaxed_in": "r²SCAN", "starting_structure": "a calculated one, made by putting other elements into a structure from the Materials Project or the Crystallography Open Database and relaxing it with the learned potential PET-OMat"}, "values": {"bulk_modulus_GPa": 154, "shear_modulus_GPa": 48.5, "young_modulus_GPa": 132, "poisson_ratio": 0.36, "elastically_stable": true, "elastic_constants_GPa": {"C11": 187, "C12": 79.7, "C13": 133, "C22": 237, "C23": 123, "C33": 394, "C44": 28.1, "C55": 29.4, "C66": 53.2, "C15": 0.6, "C25": -4.0, "C35": -1.9, "C46": -3.0}, "density_g_per_cm3": 11.0, "hydrostatic_bulk_modulus_GPa": 143, "bulk_modulus_bounds_GPa": [143, 165], "shear_modulus_bounds_GPa": [42.8, 54.2], "universal_anisotropy_index": 1.5, "bulk_over_shear_modulus": 3.18, "young_moduli_along_x_y_z_GPa": [134, 188, 277], "linear_compressibilities_along_x_y_z_per_TPa": [3.93, 2.72, 0.36], "longitudinal_sound_speed_km_per_s": 4.46, "transverse_sound_speed_km_per_s": 2.1, "mean_sound_speed_km_per_s": 2.36, "debye_temperature_K": 301, "minimum_lattice_thermal_conductivity_W_per_m_K": 0.88}, "ground_state": {"method": "r²SCAN", "program": "dft", "energy_above_hull_meV_per_atom": 0, "magnetic_order": "none"}, "notes_on_the_results": {"notes": ["The remaining notes are on the crystal's structure and ground state.", "In r²SCAN, a gap as narrow as this crystal's is often half the real one, or less."]}, "run_times": {"this_property": ["r²SCAN relaxation in a fixed cell for the elastic constants, 8 runs (8 atoms, 3,146 k-points): from 69 s (3 steps) to 3.8 min (5 steps) on 16 vCPUs (AMD EPYC), summing to 18 min."]}}